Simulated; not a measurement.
{"material": "amorphous SiO₂/largely crystalline HfO₂ with an oxide layer of 50% B and 50% Zr", "family": "dipole layers between amorphous silica and largely crystalline hafnia", "design": {"dopant": "B", "codopant": "Zr", "share": 50}, "added_cations_1e14_per_cm2": {"B": 3.63, "Zr": 3.63}, "method": "Learned potentials made this structure. NEP89 quenched the two films, and PET-MAD relaxed them, and then, with every mass set to 25 u, melted the middle of the stack at 5000 K, held it at 3200 K for 4.5 ps, cooled it to 1400 K in 9 ps and then to 100 K, and relaxed it. r²SCAN at 500 eV (PAW, Γ point, dipole correction) then relaxed it for up to 12 steps, towards 0.12 eV/Å. Atoms tagged 0 stayed where the potentials put them, and those tagged 2 moved as one body. The undoped stacks' and crystalline oxides' values were calculated beforehand in the DFT code, with the same PAW files. A threshold shift is the vacuum step of a blank, which is the same stack with a layer of HfO₂, less this stack's.", "check_against_measurements": "This method missed its check: for six elements, differences between mean shifts were 0.32 V off, where 0.25 was allowed and predicting no change gives 0.44. That supports a large change's direction, and not its size. The other quantities are unchecked. No measured shift was compared for B. No measured shift was compared for Zr.", "limits": "There is no silicon channel, gate metal or fixed charge, and the layer was put at the interface by hand. The potentials have no explicit long-range electrostatics. PET-MAD's energies favour large dipoles more than r²SCAN's do, so it probably exaggerates differences between layers. The slab's free faces can set its gap. The melt's height is fixed by an assumed volume for each oxide, which the added thickness mostly repeats.", "note": "This is one small glass. Its step scatters from glass to glass by 0.6 to 1.2 V, depending on the layer, so only the mean of many is a prediction. A state's shares are as the DFT code divides it among the atoms, and another division would give other shares.", "zero_of_the_shifts": "The blank only adds HfO₂ to HfO₂, which should shift nothing, yet its vacuum step lies 0.26 ± 0.05 V from that of the stack with no layer, for an unknown cause. So the zero of these shifts is unsure by about that much, and those from the blank were mostly more negative than the measured ones. This layer's mean shift is negative from the blank and positive from the stack with no layer, so the calculation doesn't show which way it moves a threshold.", "threshold_shift_of_all_cells_V": {"mean": -0.126, "standard_error": 0.064, "cells": 127, "mean_from_the_stack_with_no_layer": 0.138}, "r2SCAN": {"vacuum_step_hafnia_less_silica_eV": -1.042, "slab_gap_eV": 4.221, "highest_filled_state_shares": {"O": 0.95, "Si": 0.0, "Hf": 0.04, "Zr": 0.0, "B": 0.0}, "lowest_empty_state_shares": {"O": 0.34, "Si": 0.0, "Hf": 0.18, "Zr": 0.46, "B": 0.03}, "threshold_shift_V": 0.294, "largest_force_left_eV_per_angstrom": 0.07, "dopants": {"B": {"effective_coordination_number": 2.96, "oxygen_bond_angstrom": 1.373, "share_of_its_oxygens_on_Si": 0.08, "share_of_its_oxygens_on_Hf": 0.67}, "Zr": {"effective_coordination_number": 5.13, "oxygen_bond_angstrom": 2.076, "share_of_its_oxygens_on_Si": 0.17, "share_of_its_oxygens_on_Hf": 0.78}}, "Si_O_Si_bridges": 45, "oxygens_on_one_Si": 6, "O_O_bonds": 0}, "structure_from_the_learned_potentials": {"cell_angstrom": [10.5, 10.5, 29.0], "elements": "O Si Si O Si Si O O O O O O O O Si Si O Si O O Si O Si O O O O O O O O O Si Si Si Si O Si O O O O O O O O O Si Si Si O O Si O Si Si Si O O Si O Si O O O O O O O O Si O O O O Hf O Hf Hf O O Hf O O Hf O O O O O O O O O Hf O O O O Hf Hf O Hf Hf Hf O O Hf O Hf O O Hf Hf Hf O Hf O Hf Hf O Hf O O O O O O O O O O O O Hf O O Hf O O Hf Hf O O Zr Zr Zr O O O B O O O O O B O B B Zr O O O O O", "tags": "0011110101001001111010101000011110000011100111111000010001011110000010012121122121112112222211121212122112222122222112121111111221211112222112121111111111111111111111", "positions_angstrom": [[3.792, 8.636, 7.744], [7.759, 6.128, 6.011], [9.78, 0.991, 9.422], [6.216, 9.188, 12.146], [10.46, 8.718, 8.969], [1.54, 10.185, 10.88], [2.529, 9.743, 5.814], [4.026, 5.293, 9.92], [0.84, 8.974, 7.618], [9.688, 7.316, 9.103], [9.82, 1.981, 8.146], [0.315, 0.647, 6.126], [0.962, 8.813, 10.246], [5.934, 2.507, 5.72], [5.158, 8.145, 8.485], [6.176, 0.328, 12.004], [8.069, 3.453, 11.943], [3.16, 1.237, 9.177], [4.84, 0.912, 12.704], [5.305, 6.587, 8.102], [0.819, 2.366, 13.715], [7.894, 6.068, 7.622], [4.784, 5.281, 11.343], [7.062, 10.428, 5.674], [6.529, 3.079, 9.735], [6.581, 5.103, 5.562], [7.075, 1.338, 7.872], [5.059, 8.904, 5.437], [7.426, 7.683, 5.602], [4.959, 8.287, 10.089], [3.716, 8.86, 12.672], [6.16, 0.607, 10.396], [7.449, 4.113, 10.597], [0.003, 4.905, 6.149], [1.467, 10.311, 6.899], [2.9, 5.617, 5.944], [6.392, 8.9, 7.742], [5.436, 4.038, 6.028], [3.921, 4.117, 12.061], [2.95, 5.288, 14.71], [8.752, 1.544, 10.508], [0.161, 3.307, 5.996], [8.515, 2.015, 5.823], [6.369, 5.184, 11.163], [1.534, 10.186, 12.469], [0.663, 0.921, 10.266], [2.896, 2.623, 10.045], [8.631, 1.941, 12.076], [6.106, 1.62, 9.135], [7.073, 1.446, 6.254], [10.377, 5.223, 7.748], [4.625, 1.343, 8.452], [3.629, 8.592, 6.108], [8.61, 4.896, 9.778], [6.535, 8.962, 6.103], [9.963, 1.967, 6.526], [4.356, 5.309, 8.367], [2.15, 2.348, 12.671], [9.2, 5.596, 5.428], [2.569, 3.393, 11.448], [3.04, 0.038, 10.29], [4.925, 8.315, 11.718], [9.404, 9.961, 9.008], [1.372, 5.433, 5.476], [4.016, 4.548, 5.356], [2.956, 5.472, 7.569], [5.168, 4.098, 7.643], [2.117, 0.875, 7.973], [9.992, 1.843, 12.929], [3.246, 7.139, 5.536], [9.157, 5.873, 8.601], [7.505, 0.954, 12.69], [4.312, 7.402, 23.644], [7.662, 0.751, 18.903], [0.814, 10.216, 23.599], [8.786, 2.32, 18.393], [10.278, 0.871, 18.592], [0.814, 3.596, 22.109], [4.314, 8.848, 22.122], [9.727, 4.245, 17.898], [6.066, 5.011, 21.627], [9.585, 4.056, 15.914], [7.801, 6.18, 19.413], [10.151, 6.162, 15.817], [4.313, 3.595, 22.111], [0.796, 6.391, 18.906], [4.283, 3.768, 19.972], [6.065, 10.261, 21.637], [0.813, 4.962, 23.584], [7.811, 10.216, 23.598], [7.816, 4.963, 23.584], [2.564, 5.01, 21.628], [8.088, 3.575, 19.883], [0.882, 9.286, 20.071], [6.02, 10.074, 19.412], [7.811, 2.158, 23.64], [9.753, 8.412, 18.059], [7.811, 7.403, 23.642], [7.607, 3.082, 16.871], [6.062, 6.258, 23.214], [9.23, 6.533, 13.973], [4.311, 2.156, 23.642], [0.814, 8.85, 22.124], [4.084, 5.504, 16.235], [3.997, 2.582, 18.338], [2.564, 2.481, 21.826], [9.564, 7.735, 21.832], [7.813, 8.849, 22.122], [9.562, 10.262, 21.642], [6.02, 5.335, 19.572], [6.062, 7.735, 21.831], [2.562, 10.262, 21.639], [9.562, 6.256, 23.214], [9.562, 1.014, 23.223], [2.563, 6.258, 23.214], [4.354, 6.309, 19.461], [9.593, 5.289, 19.562], [0.813, 2.158, 23.638], [9.455, 9.742, 19.453], [6.062, 1.01, 23.22], [4.188, 9.047, 20.005], [2.537, 5.317, 19.403], [7.238, 6.672, 14.046], [2.978, 4.288, 17.685], [9.962, 2.107, 16.469], [4.49, 0.994, 19.489], [2.088, 9.352, 17.689], [9.562, 2.483, 21.828], [4.317, 10.214, 23.596], [2.851, 6.899, 17.264], [4.314, 4.962, 23.584], [5.324, 2.344, 16.873], [0.892, 4.073, 20.044], [4.417, 7.364, 15.317], [3.137, 0.302, 13.509], [9.564, 5.01, 21.626], [6.061, 2.482, 21.827], [7.812, 3.597, 22.109], [2.564, 7.736, 21.832], [5.773, 4.441, 17.744], [2.668, 10.235, 19.528], [2.563, 1.013, 23.221], [7.669, 8.965, 20.05], [0.813, 7.402, 23.643], [0.782, 7.549, 17.183], [2.969, 7.025, 13.743], [3.887, 8.764, 16.656], [0.157, 9.582, 15.824], [0.445, 3.723, 14.47], [10.05, 5.687, 12.397], [0.363, 8.75, 14.757], [1.255, 4.34, 11.34], [4.669, 6.709, 12.165], [8.153, 4.693, 14.697], [5.456, 9.325, 17.667], [1.519, 1.312, 14.764], [0.84, 5.501, 12.006], [9.893, 8.392, 13.902], [6.276, 3.307, 17.057], [6.95, 5.468, 14.652], [0.92, 0.739, 16.734], [5.812, 5.034, 15.201], [1.783, 6.433, 12.298], [2.388, 1.381, 18.07], [3.532, 10.164, 15.3], [1.57, 8.03, 14.884]]}, "structure_after_r2SCAN": {"cell_angstrom": [10.5, 10.5, 29.0], "elements": "O Si Si O Si Si O O O O O O O O Si Si O Si O O Si O Si O O O O O O O O O Si Si Si Si O Si O O O O O O O O O Si Si Si O O Si O Si Si Si O O Si O Si O O O O O O O O Si O O O O Hf O Hf Hf O O Hf O O Hf O O O O O O O O O Hf O O O O Hf Hf O Hf Hf Hf O O Hf O Hf O O Hf Hf Hf O Hf O Hf Hf O Hf O O O O O O O O O O O O Hf O O Hf O O Hf Hf O O Zr Zr Zr O O O B O O O O O B O B B Zr O O O O O", "tags": "0011110101001001111010101000011110000011100111111000010001011110000010012121122121112112222211121212122112222122222112121111111221211112222112121111111111111111111111", "positions_angstrom": [[3.792, 8.636, 7.744], [7.759, 6.128, 6.011], [9.794, 0.981, 9.413], [6.278, 9.155, 12.13], [10.462, 8.712, 8.969], [1.551, 10.169, 10.872], [2.529, 9.743, 5.814], [4.037, 5.297, 9.918], [0.84, 8.974, 7.618], [9.678, 7.317, 9.104], [9.82, 1.981, 8.146], [0.315, 0.647, 6.126], [0.967, 8.801, 10.239], [5.934, 2.507, 5.72], [5.158, 8.145, 8.485], [6.238, 0.293, 11.975], [8.083, 3.425, 11.936], [3.165, 1.226, 9.165], [4.912, 0.903, 12.655], [5.305, 6.587, 8.102], [0.894, 2.34, 13.619], [7.894, 6.068, 7.622], [4.826, 5.259, 11.323], [7.062, 10.428, 5.674], [6.524, 3.058, 9.744], [6.581, 5.103, 5.562], [7.075, 1.338, 7.872], [5.059, 8.904, 5.437], [7.426, 7.683, 5.602], [4.983, 8.293, 10.08], [3.76, 8.85, 12.618], [6.209, 0.563, 10.366], [7.473, 4.083, 10.586], [0.003, 4.905, 6.149], [1.467, 10.311, 6.899], [2.9, 5.617, 5.944], [6.392, 8.9, 7.742], [5.436, 4.038, 6.028], [3.97, 4.082, 12.022], [3.012, 5.241, 14.573], [8.77, 1.555, 10.484], [0.161, 3.307, 5.996], [8.515, 2.015, 5.823], [6.406, 5.172, 11.136], [1.561, 10.159, 12.461], [0.677, 0.903, 10.253], [2.924, 2.632, 9.976], [8.668, 1.92, 12.058], [6.109, 1.602, 9.134], [7.073, 1.446, 6.254], [10.377, 5.223, 7.748], [4.625, 1.343, 8.452], [3.629, 8.592, 6.108], [8.625, 4.864, 9.756], [6.535, 8.962, 6.103], [9.963, 1.967, 6.526], [4.356, 5.309, 8.367], [2.194, 2.311, 12.556], [9.2, 5.596, 5.428], [2.615, 3.388, 11.379], [3.051, 0.038, 10.289], [4.981, 8.297, 11.7], [9.406, 9.956, 9.002], [1.372, 5.433, 5.476], [4.016, 4.548, 5.356], [2.956, 5.472, 7.569], [5.168, 4.098, 7.643], [2.117, 0.875, 7.973], [10.042, 1.805, 12.886], [3.246, 7.139, 5.536], [9.157, 5.873, 8.601], [7.569, 0.905, 12.665], [4.434, 7.273, 23.42], [7.746, 0.665, 18.672], [0.937, 10.087, 23.376], [8.858, 2.234, 18.159], [10.363, 0.816, 18.398], [0.936, 3.467, 21.886], [4.437, 8.719, 21.898], [9.801, 4.172, 17.7], [6.188, 4.882, 21.404], [9.646, 4.022, 15.733], [7.918, 6.086, 19.218], [10.23, 6.138, 15.646], [4.436, 3.466, 21.888], [0.905, 6.297, 18.708], [4.43, 3.633, 19.742], [6.188, 10.132, 21.414], [0.935, 4.833, 23.361], [7.934, 10.086, 23.375], [7.938, 4.834, 23.361], [2.686, 4.881, 21.405], [8.164, 3.476, 19.666], [0.993, 9.19, 19.854], [6.153, 9.952, 19.186], [7.934, 2.029, 23.416], [9.869, 8.346, 17.849], [7.934, 7.274, 23.419], [7.684, 3.008, 16.636], [6.185, 6.129, 22.991], [9.292, 6.543, 13.825], [4.434, 2.027, 23.419], [0.936, 8.72, 21.901], [4.194, 5.425, 16.069], [4.102, 2.481, 18.115], [2.687, 2.352, 21.603], [9.686, 7.606, 21.609], [7.936, 8.72, 21.9], [9.685, 10.133, 21.419], [6.154, 5.205, 19.356], [6.185, 7.606, 21.608], [2.685, 10.133, 21.416], [9.685, 6.127, 22.991], [9.684, 0.885, 23.0], [2.686, 6.128, 22.991], [4.489, 6.179, 19.26], [9.709, 5.208, 19.361], [0.936, 2.029, 23.415], [9.568, 9.664, 19.244], [6.185, 0.881, 22.998], [4.297, 8.943, 19.77], [2.647, 5.225, 19.201], [7.297, 6.665, 13.86], [3.087, 4.202, 17.487], [10.045, 2.066, 16.271], [4.636, 0.872, 19.209], [2.202, 9.282, 17.502], [9.685, 2.354, 21.605], [4.44, 10.085, 23.372], [2.96, 6.824, 17.096], [4.437, 4.832, 23.361], [5.373, 2.338, 16.583], [1.015, 3.97, 19.818], [4.513, 7.294, 15.156], [3.21, 0.28, 13.438], [9.687, 4.881, 21.403], [6.184, 2.353, 21.604], [7.934, 3.468, 21.886], [2.686, 7.607, 21.608], [5.894, 4.423, 17.466], [2.786, 10.144, 19.33], [2.686, 0.884, 22.998], [7.802, 8.865, 19.829], [0.936, 7.273, 23.42], [0.902, 7.478, 16.995], [3.014, 6.983, 13.644], [4.018, 8.686, 16.506], [0.226, 9.598, 15.64], [0.541, 3.73, 14.314], [10.087, 5.688, 12.241], [0.445, 8.746, 14.605], [1.306, 4.327, 11.244], [4.719, 6.693, 12.129], [8.221, 4.697, 14.54], [5.645, 9.176, 17.442], [1.632, 1.322, 14.672], [0.886, 5.494, 11.888], [10.002, 8.371, 13.727], [6.353, 3.27, 16.784], [7.012, 5.449, 14.441], [1.003, 0.7, 16.594], [5.864, 4.971, 14.927], [1.83, 6.42, 12.188], [2.467, 1.324, 17.93], [3.631, 10.134, 15.21], [1.639, 8.001, 14.784]]}, "run_times": ["melt and quench of 2 cells with the learned potential PET-MAD, 64 runs (166 atoms): 2,030 to 6,661 s each on 4 vCPUs (AMD EPYC, Intel Xeon).", "r²SCAN relaxation, 127 runs (166 atoms): 93 to 760 s each on 16 vCPUs (AMD EPYC, Intel Xeon).", "HSE06 single point, 4 runs (166 atoms): 392 to 608 s each on 16 vCPUs (AMD EPYC)."]}